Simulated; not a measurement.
{"formula": "LaMgRu", "space_group": "Cmce", "property": "orbital make-up of the electronic states", "method": {"name": "r²SCAN, with Löwdin's projections of the states", "program": "our DFT code", "known_error": "In our tests on 61 crystals, our DFT code and VASP agreed within 0.05 eV on a centre and 1 point on a share nine times in ten, but another choice of orbitals often changes a share by 10 to 60% of itself, and typically moves a centre by 0.1 eV, or by 0.3 for an early metal's d and 0.7 for a metal's p."}, "notes": ["Our DFT code projects the states on free atoms' orbitals, made orthogonal by Löwdin's method, and our own script averages over energy, so counts and shares are approximate.", "A shell's centre is the mean energy of the middle 80% of its filled states, over all its element's atoms, and its marks are the means around their 10% and 90% points. Its count includes its share of the bonds, so a formally empty shell has one too.", "Energies are from the Fermi level, and states are counted down to −12 eV, or −17 for La 5d. A shell may have gaps between its marks, so its centre is a mean and needn't be a level. Weight in a distant band can pull a mark far out, and the centre too.", "Densities of states are of both spins, and are converged to about 5%, except beside narrow peaks and in dips. Those at the Fermi level are averaged over about 0.1 eV, so beside a steep edge they take in its tail.", "The rest of the states lies in shells that aren't named, such as most elements' outer s, or in no orbital, as between the atoms. Most metals' empty p shells aren't projected on, so their neighbours' counts and shares take in part of that weight.", "The d shell of La is wide enough to take in part of the neighbours' states, so its weight in the filled states and at the Fermi level can be too high.", "The f shell of La is empty in the free atom, so its count is mixed in from other states, and its weight in the filled states and at the Fermi level depends much on the projection."], "values": {"filled_shells": {"La 5d": {"electrons_per_atom": 2.4, "centre_eV": -2.12, "lower_mark_eV": -3.7, "upper_mark_eV": -0.4}, "La 4f": {"electrons_per_atom": 0.3, "centre_eV": -1.87, "lower_mark_eV": -3.2, "upper_mark_eV": -0.5}, "Ru 4d": {"electrons_per_atom": 7.6, "centre_eV": -2.29, "lower_mark_eV": -3.5, "upper_mark_eV": -1.2}}, "states_at_the_fermi_level_per_eV_per_atom": 0.67, "mean_states_per_eV_per_atom_in_ranges_from_the_fermi_level": {"−1.5 to 0 eV": 0.71, "−0.3 to 0 eV": 0.62, "0 to 0.3 eV": 0.56, "0 to 1.5 eV": 0.69}, "shares_at_the_fermi_level_percent": {"La 5d": 42, "Ru 4d": 21, "La 4f": 4, "the rest": 33}, "states_at_the_fermi_level_per_eV_per_atom_of_its_element": {"La 5d": 0.84, "La 4f": 0.081, "Ru 4d": 0.41}}, "structure": {"cell": {"a": 6.653, "b": 11.827, "c": 7.346}, "sites": [["La", "8f", 0, 0.207, 0.0959], ["Mg", "8e", 0.25, 0.4739, 0.25], ["Ru", "8f", 0, 0.1095, 0.4822]], "relaxed_in": "r²SCAN", "starting_structure": "a calculated one from the Open Quantum Materials Database"}, "ground_state": {"method": "r²SCAN", "program": "our DFT code", "energy_above_hull_meV_per_atom": 0, "magnetic_order": "none"}, "notes_on_the_results": {"notes": ["Within 1.5 eV of the Fermi level the density of states, per eV and atom and averaged over about 0.1 eV, is highest (1.80) at −1.35 eV. Within 1.5 eV of the Fermi level it is lowest (0.25) at −0.75 eV."]}, "run_times": {"this_property": ["Our DFT code, r²SCAN single point with density of states (12 atoms, 180 k-points, 1,296-point k-mesh for the density of states): 38 s on 16 vCPUs (AMD EPYC)."]}}